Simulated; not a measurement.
{"formula": "LiLa2TaO6", "space_group": "P2_1/c", "property": "lattice thermal conductivity", "of": {"temperature_K": 300}, "method": {"name": "the phonons' Boltzmann equation with three-phonon, four-phonon and isotope scattering, and wave-like tunnelling between branches, on forces from r²SCAN", "program": "The DFT code, phono3py 4.13 and FourPhonon 1.3, with our own scripts for the force constants", "known_error": "In our test of r²SCAN near 300 K on 7 crystals with such strongly damped phonons, it was typically a factor of 1.4 from the measured value, and mostly too low."}, "notes": ["The crystal is taken as perfectly ordered, and any mixing of its elements on one kind of site, as in a solid solution, would usually lower the conductivity, and greatly if their masses differ widely.", "The conductivity is a mean over directions, for the perfect lattice as it is at 0 K, whether or not that survives to this temperature.", "The force constants were fitted to the forces in 70 randomly displaced supercells, with Born charges found by perturbation theory with r²SCAN.", "The strongest bonds set the cubic forces' share, which says little of a loosely held atom.", "The carriers' medians are weighted by the heat that each mode carries, and that of the free path needn't be the product of the other two. These medians follow whichever modes still carry the heat, so more scattering can raise them.", "Branches are counted from the lowest at each wavevector.", "The phonons' mesh has 315 wavevectors, and a listed mode's share of the heat is that of all its equivalent wavevectors together. The modes nearest Γ also stand for the longer waves that the mesh misses, so their shares, and those of the lowest frequencies, depend on the mesh.", "Tunnelling between branches is in the conductivity, and is left out of the shares of the heat and of the medians.", "Wavevectors q are in the reciprocal axes of the conventional cell.", "The values leave out spin–orbit coupling.", "The remaining notes are on the crystal's structure and ground state.", "In a wide-gap oxide of Ti, V, Nb, Ta, Mo or W, the gap in r²SCAN is typically 0 to 15% below the measured edge of absorption, by our tests."], "caution": "Some of these results are doubtful; see the notes after them.", "structure": {"cell": {"a": 5.625, "b": 5.774, "c": 9.723, "beta": 125.03}, "sites": [["Li", "2a", 0, 0, 0], ["La", "4e", 0.2378, 0.0498, 0.7481], ["Ta", "2d", 0.5, 0, 0.5], ["O", "4e", 0.1684, 0.1905, 0.454], ["O", "4e", 0.26, 0.7163, 0.4478], ["O", "4e", 0.354, 0.0313, 0.2602]], "relaxed_in": "r²SCAN", "starting_structure": "a calculated one from the Open Quantum Materials Database"}, "values": {"conductivity_W_per_m_K": 2.1, "conductivity_by_axis_W_per_m_K": {"a": 2.3, "b": 1.7, "c": 2.3}, "principal_conductivities_W_per_m_K": [1.7, 2.2, 2.4], "isotopically_pure_conductivity_W_per_m_K": 2.1, "conductivity_in_100_nm_grains_W_per_m_K": 1.8, "conductivity_by_axis_within_one_100_nm_grain_W_per_m_K": {"a": 1.9, "b": 1.5, "c": 1.9}, "frequency_below_which_heat_is_carried_in_100_nm_grains_cm-1": {"50%": 55, "90%": 297}, "percent_of_heat_by_the_lowest_three_branches_in_100_nm_grains": 62, "lattice_thermal_diffusivity_mm2_per_s": 0.82, "isochoric_heat_capacity_MJ_per_m3_K": 2.59, "heat_carriers": {"median_free_path_nm": 20, "median_speed_km_per_s": 2.4, "median_lifetime_ps": 5.5, "percent_of_heat_capacity_that_carries_half_the_heat": 0.61}, "frequency_below_which_heat_is_carried_cm-1": {"50%": 48, "90%": 239}, "percent_of_heat_by_frequency_cm-1": {"0 to 50": 52, "50 to 100": 28, "100 to 150": 8, "150 to 200": 2, "200 to 250": 1, "250 to 300": 2, "300 to 350": 2, "350 to 400": 2, "over 400": 4}, "percent_of_heat_by_branch": {"1": 21, "2": 29, "3": 20, "4": 3, "5": 3, "6": 2, "7 to 60": 22}, "modes_that_carry_the_most_heat": [{"branch": 3, "at": "q = (1/9, 0, −1/5)", "equivalent_wavevectors": 2, "frequency_cm-1": 39, "speed_km_per_s": 5.0, "lifetime_ps": 14, "percent_of_heat": 3.6}, {"branch": 2, "at": "q = (0, 1/7, 0)", "equivalent_wavevectors": 2, "frequency_cm-1": 27, "speed_km_per_s": 3.1, "lifetime_ps": 28, "percent_of_heat": 3.4}, {"branch": 2, "at": "q = (0, 0, 1/5)", "equivalent_wavevectors": 2, "frequency_cm-1": 28, "speed_km_per_s": 3.1, "lifetime_ps": 29, "percent_of_heat": 3.2}, {"branch": 3, "at": "q = (1/9, 0, 0)", "equivalent_wavevectors": 2, "frequency_cm-1": 43, "speed_km_per_s": 5.0, "lifetime_ps": 12, "percent_of_heat": 3.1}, {"branch": 2, "at": "q = (1/9, 1/7, −1/5)", "equivalent_wavevectors": 4, "frequency_cm-1": 33, "speed_km_per_s": 2.9, "lifetime_ps": 15, "percent_of_heat": 2.5}, {"branch": 2, "at": "q = (1/9, 0, −1/5)", "equivalent_wavevectors": 2, "frequency_cm-1": 21, "speed_km_per_s": 2.8, "lifetime_ps": 27, "percent_of_heat": 2.2}, {"branch": 1, "at": "q = (0, 0, 1/5)", "equivalent_wavevectors": 2, "frequency_cm-1": 25, "speed_km_per_s": 2.9, "lifetime_ps": 23, "percent_of_heat": 2.2}, {"branch": 2, "at": "q = (1/9, 1/7, 0)", "equivalent_wavevectors": 4, "frequency_cm-1": 32, "speed_km_per_s": 2.6, "lifetime_ps": 16, "percent_of_heat": 2.1}], "heat_capacity_weighted_anharmonic_linewidth_percent_of_frequency": 4.9, "cubic_forces_at_classical_thermal_displacements_percent_of_harmonic": 15, "four_phonon_percent_of_heat_carrying_phonons_scattering": 8, "tunnelling_percent_of_conductivity": 23}, "ground_state": {"method": "r²SCAN", "program": "dft", "energy_above_hull_meV_per_atom": 3, "magnetic_order": "none"}, "notes_on_the_results": {"notes": ["The direction of the lowest principal value lies along b.", "The conductivity would be 8% higher without four-phonon scattering, and unchanged in the relaxation-time approximation.", "Our own correction for the longest sound waves, which phono3py's mesh samples poorly, gives 13% of the conductivity.", "The grains' walls are taken to scatter every phonon. The conductivity in grains includes 0.49 W/(m K) of tunnelling, which was calculated again with the walls' scattering added to the modes' widths. The values by axis within one grain include tunnelling.", "Tunnelling isn't calculated again for the mean values without four-phonon scattering and with one isotope of each element, but is held at 0.48 W/(m K).", "By the fitted force constants, the lowest optical mode at Γ is 65 cm⁻¹, with 51% of its kinetic energy on La and 39% on Ta; and the lowest mode of the waves that double the cell, at q = (0, 1/2, 1/2), is 54 cm⁻¹, with 48% of its kinetic energy on La, 38% on Ta and 14% on O. A mode can be low because its atoms are heavy, so these shares needn't show which atom is held most loosely.", "At 300 K its phonons are strongly damped. Heat then also shifts their frequencies, which is left out, and can change the value by a third or more.", "A separate calculation of its harmonic spectrum, by frozen waves, found no imaginary mode at its own wavevectors."]}, "run_times": {"this_property": ["Drawing of randomly displaced supercells: 2 s on 4 vCPUs (AMD EPYC).", "r²SCAN single point, 74 runs: from 9 s (60 atoms, 2×2×2 k-mesh) to 27 s (100 atoms, 9 k-points) on 16 vCPUs (AMD EPYC), summing to 18 min.", "r²SCAN DFPT permittivity and Born charges with their ground state (20 atoms, 36 k-points, further k-points of its own for the field's response): 17 s on 16 vCPUs (AMD EPYC).", "phono3py and FourPhonon, phonon Boltzmann transport with three-phonon scattering and randomly sampled four-phonon processes, after a fit of force constants to given forces (20 atoms, 315 three-phonon q-points): 5.0 min on 16 vCPUs (Intel Xeon).", "Together these used 6.2 vCPU-hours."]}}